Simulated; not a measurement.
{"formula": "C5H7Cl2NO2", "space_group": "P2_1/c", "property": "band gap", "method": {"name": "HSE06, without phonons or spin–orbit coupling, but for the values that name the coupling", "program": "dft", "known_error": "In our tests on crystals of molecules or rare-gas atoms, HSE06's gap was 2 to 4.6 eV narrower than our G₀W₀'s and 3.8 narrower than one measured band gap, though 0.3 above one edge of absorption."}, "values": {"band_gap_eV": 4.09, "gap_type": "direct", "valence_top_at": "Γ", "conduction_bottom_at": "Γ", "least_direct_gap_eV": 4.09, "band_gap_with_spin_orbit_eV": 4.09}, "structure": {"cell": {"a": 7.29, "b": 7.685, "c": 13.623, "beta": 105.48}, "sites": [["C", "4e", -0.0002, 0.1268, 0.331], ["C", "4e", 0.1064, 0.7288, 0.9957], ["C", "4e", 0.1097, 0.238, 0.4014], ["C", "4e", 0.1677, 0.564, 0.1496], ["C", "4e", 0.2218, 0.6126, 0.0641], ["H", "4e", 0.0445, 0.0903, 0.2642], ["H", "4e", 0.1465, 0.1375, 0.041], ["H", "4e", 0.2569, 0.7352, 0.8957], ["H", "4e", 0.2569, 0.4746, 0.2033], ["H", "4e", 0.3513, 0.5642, 0.0494], ["H", "4e", 0.383, 0.5998, 0.8037], ["H", "4e", 0.4979, 0.7376, 0.3559], ["O", "4e", 0.1361, 0.7111, 0.4123], ["O", "4e", 0.4187, 0.6649, 0.8683], ["N", "4e", 0.0558, 0.2135, 0.9847], ["Cl", "4e", 0.321, 0.1786, 0.8913], ["Cl", "4e", 0.3315, 0.0335, 0.1653]], "relaxed_in": "r²SCAN+rVV10", "starting_structure": "a measured one from the Crystallography Open Database"}, "ground_state": {"method": "r²SCAN+rVV10", "program": "dft", "energy_above_hull_meV_per_atom": 184, "band_gap_eV": 3.28, "magnetic_order": "none"}, "notes_on_the_results": {"notes": ["Spin–orbit coupling doesn't change the gap in r²SCAN on this structure, and so is taken not to change HSE06's."]}, "run_times": {"this_property": ["HSE06 single point with band energies (68 atoms, 12 k-points, bands at 7 k-points): 41 s on 32 vCPUs (Intel Xeon).", "r²SCAN single point, 2 runs (68 atoms): 7 s (18 k-points) and 12 s (60 k-points) on 16 vCPUs (AMD EPYC).", "r²SCAN single point with band energies, 2 runs (68 atoms, 18 k-points): 12 s (bands at 14 k-points) and 43 s (bands at 59 k-points) on 16 vCPUs (Intel Xeon).", "r²SCAN+SOC single point with band energies (68 atoms, 18 k-points, with a search for the band edges over many further k-points): 23 s on 16 vCPUs (AMD EPYC).", "Together these used 48 vCPU-minutes.", "Of these, the runs added for a study of the band edges with spin–orbit coupling (methods run: r²SCAN, r²SCAN+SOC) used 26 vCPU-minutes.", "A calculation may also rest on runs that weren't added for it."]}}